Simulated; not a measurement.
{"material": "amorphous SiO₂/largely crystalline HfO₂ with an oxide layer of 75% Sr and 25% Ge", "family": "dipole layers between amorphous silica and largely crystalline hafnia", "design": {"dopant": "Ge", "codopant": "Sr", "share": 75}, "added_cations_1e14_per_cm2": {"Ge": 1.81, "Sr": 5.44}, "method": "Learned potentials made this structure. NEP89 quenched the two films, and PET-MAD relaxed them, and then, with every mass set to 25 u, melted the middle of the stack at 5000 K, held it at 3200 K for 4.5 ps, cooled it to 1400 K in 9 ps and then to 100 K, and relaxed it. r²SCAN at 500 eV (PAW, Γ point, dipole correction) then relaxed it for up to 12 steps, towards 0.12 eV/Å. Atoms tagged 0 stayed where the potentials put them, and those tagged 2 moved as one body. The undoped stacks' and crystalline oxides' values were calculated beforehand in the DFT code, with the same PAW files. A threshold shift is the vacuum step of a blank, which is the same stack with a layer of HfO₂, less this stack's.", "check_against_measurements": "This method missed its check: for six elements, differences between mean shifts were 0.32 V off, where 0.25 was allowed and predicting no change gives 0.44. That supports a large change's direction, and not its size. The other quantities are unchecked. No measured shift was compared for Ge. Measured with Sr alone, in other stacks: the most negative of five caps of unknown dose (Kirsch et al., Applied Physics Letters, 2008), whose shifts were 0.25 to 0.6 V in size (Sivasubramani et al., VLSI Symposium 2007).", "limits": "There is no silicon channel, gate metal or fixed charge, and the layer was put at the interface by hand. The potentials have no explicit long-range electrostatics. PET-MAD's energies favour large dipoles more than r²SCAN's do, so it probably exaggerates differences between layers. The slab's free faces can set its gap. The melt's height is fixed by an assumed volume for each oxide, which the added thickness mostly repeats.", "note": "This is one small glass. Its step scatters from glass to glass by 0.6 to 1.2 V, depending on the layer, so only the mean of many is a prediction. A state's shares are as the DFT code divides it among the atoms, and another division would give other shares.", "zero_of_the_shifts": "The blank only adds HfO₂ to HfO₂, which should shift nothing, yet its vacuum step lies 0.26 ± 0.05 V from that of the stack with no layer, for an unknown cause. So the zero of these shifts is unsure by about that much, and those from the blank were mostly more negative than the measured ones.", "threshold_shift_of_all_cells_V": {"mean": -0.923, "standard_error": 0.083, "cells": 128, "mean_from_the_stack_with_no_layer": -0.659}, "r2SCAN": {"vacuum_step_hafnia_less_silica_eV": -0.47, "slab_gap_eV": 3.654, "highest_filled_state_shares": {"O": 0.96, "Si": 0.0, "Hf": 0.01, "Sr": 0.02, "Ge": 0.01}, "lowest_empty_state_shares": {"O": 0.6, "Si": 0.07, "Hf": 0.06, "Sr": 0.19, "Ge": 0.07}, "threshold_shift_V": -1.1, "largest_force_left_eV_per_angstrom": 0.252, "dopants": {"Ge": {"effective_coordination_number": 4.11, "oxygen_bond_angstrom": 1.803, "share_of_its_oxygens_on_Si": 0.33, "share_of_its_oxygens_on_Hf": 0.56}, "Sr": {"effective_coordination_number": 5.57, "oxygen_bond_angstrom": 2.543, "share_of_its_oxygens_on_Si": 0.58, "share_of_its_oxygens_on_Hf": 0.38}}, "Si_O_Si_bridges": 45, "oxygens_on_one_Si": 7, "O_O_bonds": 0}, "structure_from_the_learned_potentials": {"cell_angstrom": [10.5, 10.5, 29.0], "elements": "O Si Si O O Si Si O O Si O O O O O O Si Si O O O O O Si O O O O O Si O O Si Si Si O O O O O Si O Si O O Si O Si O O O O O O Si Si Si O Si O Si O O O O O Si Si Si O O O O O O O Hf O O Hf Hf O Hf O Hf O O Hf O O O Hf O O Hf O Hf O O Hf O O O O Hf O O O Hf Hf O O O Hf O Hf O Hf O O O Hf O Hf O Hf O O O Hf O O Hf O O Hf O Hf O O O Hf O O O Sr O Sr Ge Sr Ge O O O O Sr Sr O O Sr O O", "tags": "011101101001001000001100111100000101100011010011010001100011010011011000122121121211212112122221111211222212211222212111211221121211122122112122111111111111111111", "positions_angstrom": [[3.617, 1.126, 7.36], [10.431, 1.624, 11.573], [7.493, 2.647, 11.239], [7.94, 1.047, 10.285], [2.63, 7.328, 5.533], [6.955, 5.816, 11.672], [2.974, 1.472, 11.513], [6.095, 4.151, 5.77], [8.177, 6.598, 10.86], [1.507, 3.139, 6.156], [9.418, 0.23, 5.987], [2.054, 8.303, 9.997], [2.141, 4.634, 5.917], [0.182, 6.115, 5.979], [6.289, 2.898, 10.098], [10.441, 2.784, 5.824], [6.279, 2.517, 5.96], [1.749, 6.162, 6.309], [7.219, 9.412, 6.839], [8.988, 1.961, 7.91], [3.352, 10.459, 11.971], [9.194, 2.68, 11.704], [2.459, 2.173, 5.259], [8.832, 9.543, 6.94], [5.322, 1.325, 14.651], [4.73, 8.434, 11.109], [1.032, 8.676, 12.349], [3.662, 8.443, 13.671], [9.32, 8.074, 6.544], [2.61, 7.685, 8.629], [4.846, 8.746, 6.3], [6.202, 2.205, 7.559], [6.778, 5.261, 6.761], [0.009, 9.512, 13.314], [9.443, 6.507, 6.915], [10.499, 1.108, 10.032], [7.408, 4.282, 11.802], [1.699, 2.822, 7.751], [9.465, 6.393, 8.547], [7.808, 2.2, 5.509], [0.833, 7.962, 10.957], [5.213, 3.866, 14.133], [3.26, 8.761, 6.076], [9.857, 8.395, 10.356], [5.09, 1.649, 5.244], [9.194, 1.832, 6.285], [3.001, 1.641, 9.894], [4.416, 9.31, 12.5], [9.324, 9.931, 8.438], [5.758, 6.115, 10.6], [3.969, 6.852, 8.942], [2.619, 8.9, 7.554], [6.53, 4.688, 8.26], [5.876, 9.719, 13.016], [5.272, 2.442, 13.403], [3.077, 2.262, 8.387], [6.088, 8.315, 7.206], [6.265, 6.781, 6.716], [9.537, 6.78, 10.076], [1.472, 1.99, 11.974], [3.602, 1.123, 5.729], [4.037, 2.373, 12.341], [8.343, 5.433, 6.416], [1.749, 6.509, 7.917], [10.034, 0.442, 12.65], [9.084, 8.839, 13.572], [5.746, 3.326, 8.638], [9.133, 0.909, 9.155], [5.118, 7.419, 9.919], [5.972, 8.356, 8.839], [3.092, 10.142, 5.226], [4.138, 3.494, 8.487], [6.56, 4.415, 18.139], [0.281, 7.919, 21.75], [0.33, 9.671, 23.705], [9.34, 9.631, 19.803], [1.696, 9.669, 22.23], [4.184, 6.179, 19.946], [6.114, 1.246, 17.8], [6.945, 2.662, 22.248], [0.003, 7.874, 19.611], [5.533, 0.917, 21.76], [7.915, 2.75, 18.274], [1.418, 6.188, 20.075], [9.536, 4.413, 23.341], [1.254, 7.866, 17.978], [8.388, 9.666, 23.77], [0.072, 4.421, 19.498], [1.569, 6.928, 14.948], [8.056, 4.412, 21.962], [6.73, 2.606, 20.036], [6.945, 6.163, 22.248], [3.131, 9.667, 23.764], [8.39, 6.166, 23.77], [1.696, 2.668, 22.227], [6.412, 9.736, 19.928], [5.387, 7.799, 19.713], [4.165, 2.714, 19.977], [8.798, 0.898, 18.089], [6.948, 9.664, 22.244], [1.381, 9.658, 20.035], [1.212, 0.986, 18.029], [5.575, 2.662, 23.721], [5.529, 4.412, 21.762], [1.694, 6.169, 22.23], [2.811, 7.919, 21.946], [9.078, 7.91, 18.044], [8.059, 7.914, 21.957], [9.535, 7.915, 23.34], [5.259, 4.456, 19.663], [6.711, 6.145, 20.1], [5.53, 7.908, 21.761], [8.389, 2.662, 23.774], [9.537, 0.916, 23.339], [5.575, 6.161, 23.721], [2.369, 9.701, 18.12], [0.279, 4.418, 21.749], [5.313, 1.064, 19.686], [3.702, 8.365, 18.868], [3.055, 9.351, 16.229], [0.332, 2.668, 23.706], [2.718, 2.669, 18.483], [3.865, 2.563, 16.592], [4.278, 4.416, 23.342], [5.574, 9.665, 23.711], [2.83, 6.315, 18.394], [9.408, 6.105, 19.701], [2.813, 0.917, 21.944], [9.416, 2.699, 19.755], [4.278, 7.915, 23.342], [3.776, 4.444, 18.295], [7.632, 9.477, 16.253], [10.404, 0.895, 19.582], [2.809, 4.421, 21.946], [0.331, 6.166, 23.707], [7.872, 9.535, 18.21], [0.284, 0.922, 21.748], [4.279, 0.915, 23.341], [0.91, 9.614, 14.654], [1.436, 2.684, 20.089], [8.062, 0.915, 21.954], [7.896, 6.062, 18.199], [3.132, 2.668, 23.757], [3.132, 6.169, 23.762], [3.827, 6.556, 16.687], [7.619, 9.104, 11.503], [3.656, 0.645, 18.706], [3.139, 4.756, 15.406], [5.504, 2.08, 16.299], [5.758, 7.84, 15.719], [2.351, 8.459, 14.916], [6.803, 6.515, 13.08], [0.434, 6.35, 10.849], [6.508, 7.805, 18.089], [7.813, 6.276, 16.185], [7.484, 4.616, 14.552], [7.683, 0.428, 14.466], [9.11, 4.353, 17.895], [7.189, 2.662, 16.071], [9.777, 7.692, 15.773], [6.7, 2.033, 12.596], [1.411, 4.388, 17.972]]}, "structure_after_r2SCAN": {"cell_angstrom": [10.5, 10.5, 29.0], "elements": "O Si Si O O Si Si O O Si O O O O O O Si Si O O O O O Si O O O O O Si O O Si Si Si O O O O O Si O Si O O Si O Si O O O O O O Si Si Si O Si O Si O O O O O Si Si Si O O O O O O O Hf O O Hf Hf O Hf O Hf O O Hf O O O Hf O O Hf O Hf O O Hf O O O O Hf O O O Hf Hf O O O Hf O Hf O Hf O O O Hf O Hf O Hf O O O Hf O O Hf O O Hf O Hf O O O Hf O O O Sr O Sr Ge Sr Ge O O O O Sr Sr O O Sr O O", "tags": "011101101001001000001100111100000101100011010011010001100011010011011000122121121211212112122221111211222212211222212111211221121211122122112122111111111111111111", "positions_angstrom": [[3.617, 1.126, 7.36], [10.468, 1.696, 11.554], [7.544, 2.699, 11.178], [7.957, 1.071, 10.27], [2.63, 7.328, 5.533], [6.94, 5.856, 11.615], [2.984, 1.498, 11.459], [6.095, 4.151, 5.77], [8.132, 6.648, 10.786], [1.507, 3.139, 6.156], [9.418, 0.23, 5.987], [2.035, 8.304, 9.977], [2.141, 4.634, 5.917], [0.182, 6.115, 5.979], [6.311, 2.911, 10.074], [10.441, 2.784, 5.824], [6.279, 2.517, 5.96], [1.749, 6.162, 6.309], [7.219, 9.412, 6.839], [8.988, 1.961, 7.91], [3.354, 10.512, 11.98], [9.234, 2.768, 11.592], [2.459, 2.173, 5.259], [8.832, 9.543, 6.94], [5.251, 1.37, 14.424], [4.705, 8.48, 11.062], [1.028, 8.929, 12.234], [3.62, 8.337, 13.558], [9.32, 8.074, 6.544], [2.61, 7.685, 8.629], [4.846, 8.746, 6.3], [6.202, 2.205, 7.559], [6.778, 5.261, 6.761], [0.011, 9.63, 13.301], [9.443, 6.507, 6.915], [10.511, 1.081, 10.042], [7.432, 4.337, 11.741], [1.699, 2.822, 7.751], [9.465, 6.393, 8.547], [7.808, 2.2, 5.509], [0.797, 8.058, 10.95], [5.213, 3.946, 13.948], [3.26, 8.761, 6.076], [9.828, 8.444, 10.303], [5.09, 1.649, 5.244], [9.194, 1.832, 6.285], [2.992, 1.578, 9.841], [4.359, 9.306, 12.479], [9.324, 9.931, 8.438], [5.72, 6.115, 10.571], [3.969, 6.852, 8.942], [2.619, 8.9, 7.554], [6.53, 4.688, 8.26], [5.826, 9.684, 13.012], [5.28, 2.522, 13.229], [3.077, 2.262, 8.387], [6.088, 8.315, 7.206], [6.265, 6.781, 6.716], [9.529, 6.83, 10.073], [1.512, 2.099, 11.889], [3.602, 1.123, 5.729], [4.087, 2.459, 12.138], [8.343, 5.433, 6.416], [1.749, 6.509, 7.917], [10.104, 0.655, 12.764], [9.041, 8.978, 13.351], [5.746, 3.326, 8.638], [9.15, 0.906, 9.157], [5.102, 7.435, 9.914], [5.972, 8.356, 8.839], [3.092, 10.142, 5.226], [4.138, 3.494, 8.487], [6.373, 4.674, 17.752], [0.03, 8.194, 21.361], [0.078, 9.945, 23.316], [9.082, 9.93, 19.451], [1.444, 9.944, 21.841], [3.94, 6.431, 19.547], [5.919, 1.164, 17.474], [6.693, 2.937, 21.86], [-0.24, 8.181, 19.239], [5.282, 1.192, 21.371], [7.746, 3.029, 17.966], [1.205, 6.468, 19.66], [9.285, 4.688, 22.952], [0.998, 8.14, 17.563], [8.137, 9.941, 23.381], [-0.149, 4.683, 19.145], [1.352, 6.882, 14.598], [7.804, 4.687, 21.573], [6.479, 2.864, 19.638], [6.693, 6.438, 21.859], [2.88, 9.942, 23.375], [8.139, 6.441, 23.381], [1.444, 2.943, 21.838], [6.164, 9.986, 19.605], [5.129, 8.091, 19.322], [3.94, 3.041, 19.487], [8.635, 1.185, 17.718], [6.696, 9.939, 21.855], [1.111, 9.935, 19.628], [1.013, 1.304, 17.618], [5.323, 2.937, 23.332], [5.277, 4.686, 21.373], [1.443, 6.444, 21.841], [2.559, 8.194, 21.557], [8.82, 8.176, 17.757], [7.807, 8.189, 21.568], [9.283, 8.19, 22.951], [5.026, 4.748, 19.225], [6.453, 6.429, 19.708], [5.279, 8.182, 21.372], [8.137, 2.937, 23.385], [9.285, 1.19, 22.95], [5.324, 6.435, 23.332], [2.152, 9.993, 17.707], [0.027, 4.692, 21.36], [5.061, 1.317, 19.336], [3.402, 8.589, 18.526], [2.985, 9.607, 15.935], [0.08, 2.943, 23.317], [2.473, 2.943, 18.073], [3.759, 2.675, 16.333], [4.026, 4.691, 22.953], [5.322, 9.939, 23.322], [2.562, 6.609, 18.054], [9.193, 6.365, 19.374], [2.561, 1.191, 21.555], [9.198, 2.97, 19.437], [4.026, 8.19, 22.953], [3.607, 4.824, 17.716], [7.552, 9.678, 15.931], [10.203, 1.166, 19.199], [2.557, 4.696, 21.557], [0.079, 6.441, 23.318], [7.622, 9.84, 17.874], [0.032, 1.197, 21.359], [4.027, 1.19, 22.952], [0.782, 9.554, 14.688], [1.218, 2.944, 19.706], [7.81, 1.189, 21.565], [7.678, 6.363, 17.898], [2.88, 2.942, 23.368], [2.88, 6.444, 23.372], [3.424, 7.046, 16.138], [7.533, 9.146, 11.44], [3.382, 0.871, 18.464], [3.124, 4.895, 15.128], [5.366, 2.102, 16.041], [5.841, 8.079, 15.176], [2.434, 8.214, 14.982], [6.762, 6.591, 13.001], [0.398, 6.436, 10.904], [6.253, 8.087, 17.704], [7.646, 6.52, 15.899], [7.472, 4.729, 14.479], [7.846, 0.7, 14.327], [8.92, 4.617, 17.541], [7.035, 2.765, 15.878], [9.711, 7.788, 15.544], [6.736, 2.083, 12.508], [1.201, 4.622, 17.626]]}, "run_times": ["melt and quench of 2 cells with the learned potential PET-MAD, 64 runs (162 atoms): 2,434 to 6,188 s each on 4 vCPUs (AMD EPYC, Intel Xeon).", "r²SCAN relaxation, 128 runs (162 atoms): 106 to 1,242 s each on 16 vCPUs (AMD EPYC, Intel Xeon).", "HSE06 single point, 4 runs (162 atoms): 413 to 866 s each on 16 vCPUs (AMD EPYC, Intel Xeon)."]}